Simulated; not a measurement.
{"formula": "KLiIn2Br8", "space_group": "I-4m2", "property": "band gap", "method": {"name": "HSE06, without phonons or spin–orbit coupling, but for the values that name the coupling", "program": "dft", "known_error": "In our tests on 31 oxides and halides of Zn, Cd, Ga, In, Ge, Sn or Sb, HSE06's gap was nearly always narrower than the measured one, by 0.55 eV on average."}, "notes": ["The change that spin–orbit coupling makes to the gap is from HSE06 made self-consistent with it."], "caution": "The crystal's structure or ground state is in some doubt; see the notes after the results.", "values": {"band_gap_eV": 3.92, "gap_type": "direct", "valence_top_at": "Γ", "conduction_bottom_at": "Γ", "least_direct_gap_eV": 3.92, "band_gap_with_spin_orbit_eV": 3.8, "least_direct_gap_with_spin_orbit_eV": 3.8}, "structure": {"cell": {"a": 10.038, "c": 8.626}, "sites": [["K", "2a", 0, 0, 0], ["Li", "2c", 0, 0.5, 0.25], ["In", "2b", 0, 0, 0.5], ["In", "2d", 0, 0.5, 0.75], ["Br", "8i", 0.1991, 0, 0.6779], ["Br", "8i", 0.3136, 0, 0.0564]], "relaxed_in": "r²SCAN+rVV10", "starting_structure": "a calculated one from the Alexandria database"}, "ground_state": {"method": "r²SCAN+rVV10", "program": "dft", "energy_above_hull_meV_per_atom": 112, "band_gap_eV": 3.27, "magnetic_order": "none"}, "notes_on_the_results": {"notes": ["The remaining notes are on the crystal's structure and ground state.", "The crystal's relaxation moved far from the starting structure.", "The crystal's strongest bonds, judged by their lengths, formed chains before its relaxation, and now form a three-dimensional network."]}, "run_times": {"this_property": ["HSE06 single point with band energies, 2 runs (12 atoms): 19 s (2×2×2 k-mesh, bands at 3 k-points) and 30 s (3×3×3 k-mesh, bands at 6 k-points) on 16 vCPUs (Intel Xeon).", "r²SCAN+SOC single point with band energies (12 atoms, 3×3×3 k-mesh, with a search for the band edges over many further k-points): 6 s on 16 vCPUs (AMD EPYC).", "HSE06+SOC single point with band energies (12 atoms, 2×2×2 k-mesh, bands at 1 k-point): 2.1 min on 16 vCPUs (Intel Xeon).", "r²SCAN single point, 2 runs (12 atoms): 5 s (3×3×3 k-mesh) and 7 s (5×5×5 k-mesh) on 4 vCPUs (AMD EPYC).", "r²SCAN single point with band energies, 2 runs (12 atoms, 3×3×3 k-mesh): 8 s (bands at 21 k-points) and 10 s (bands at 38 k-points) on 4 vCPUs (AMD EPYC).", "Together these used 51 vCPU-minutes."]}}